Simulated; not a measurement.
{"formula": "PtRh5Te8", "space_group": "F-43m", "property": "relaxed structure and formation energy", "method": {"name": "r²SCAN", "program": "our DFT code", "known_error": "On compounds other than oxides and halides in our tests, it missed measured formation enthalpies by 0.06 eV per atom and volumes by 1.6% on average. Its competing phases and elements may have used any of our builds. Put on one zero, their energies agreed within 0.13 meV per atom in nine of ten, but about one magnetic run in fifty ended in another state."}, "notes": ["A learned potential took the relaxation's first steps, and DFT finished it. No distortion of lower symmetry was looked for, except any that an order of spins or orbitals brings, so the crystal may be unstable against one.", "The values with spin–orbit coupling rest on a further run, with no atom moved. All the others leave it out. In our tests on six compounds, our DFT code and VASP differed by 0.01 eV per atom on average in the coupling's effect on the formation energy.", "The hull is built from a list of measured and predicted phases of these elements, in the same method. Most of those were relaxed by a learned potential and then loosely by DFT, which in a few left the potential's cell as it was.", "In our tests the cohesive energies of 22 transition metals missed by 0.4 eV per atom on average, and a compound carries its elements' errors in proportion.", "The states at the Fermi level are averaged over about 0.1 eV.", "A label such as Rh1 counts that element's sites, in the structure's order.", "The formation energy is relative to fcc Pt, fcc Rh and trigonal Te.", "Our list of phases has no other structure of this formula, so none was compared."], "values": {"formation_energy_eV_per_atom": -0.429, "energy_above_hull_meV_per_atom": 9, "cohesive_energy_eV_per_atom": 4.08, "band_gap_eV": 0.0, "states_at_fermi_level_per_eV_per_atom": 0.5, "unenhanced_sommerfeld_coefficient_mJ_per_K2_per_mol_of_atoms": 1.18, "density_g_per_cm3": 8.61, "volume_Å3_per_atom": 23.85, "magnetic_order": "none", "formation_energy_with_spin_orbit_eV_per_atom": -0.414, "band_gap_with_spin_orbit_eV": 0.0, "states_at_fermi_level_with_spin_orbit_per_eV_per_atom": 0.51, "dimensions_of_bonding": 3, "is_polar": false, "nearest_neighbours_Å": {"Rh–Te": 2.54, "Pt–Te": 2.58}, "neighbours": {"Pt": "4 Te at 2.58 Å [PtTe₄ tetrahedron]", "Rh1": "4 Te at 2.54 Å [RhTe₄ tetrahedron]", "Rh2": "6 Te (3 at 2.65 and 3 at 2.66 Å) [RhTe₆ octahedron, angles 85 to 94°]", "Te1": "4 Rh (1 at 2.54 and 3 at 2.66 Å)", "Te2": "1 Pt at 2.58 Å and 3 Rh at 2.65 Å"}, "shortest_distances_of_other_pairs_Å": {"Rh–Rh": 3.89}, "lowest_mixture_of_other_formulas": [{"formula": "Rh3Te4", "space_group": "C2/m", "share_of_atoms": 0.5, "formation_energy_eV_per_atom": -0.429, "structure_is_from": "the Materials Project"}, {"formula": "PtRh2Te4", "space_group": "Fd-3m", "share_of_atoms": 0.5, "formation_energy_eV_per_atom": -0.447, "structure_is_from": "our own calculations"}], "energy_above_that_mixture_meV_per_atom": 9}, "structure": {"cell": {"a": 11.012}, "sites": [["Pt", "4a", 0, 0, 0], ["Rh", "4c", 0.25, 0.25, 0.25], ["Rh", "16e", 0.6247, 0.6247, 0.6247], ["Te", "16e", 0.383, 0.383, 0.383], ["Te", "16e", 0.8647, 0.8647, 0.8647]], "relaxed_in": "r²SCAN", "before_relaxation": {"source": "a calculated one from the Alexandria database", "space_group": "F-43m", "cell": {"a": 11.076}, "sites": [["Pt", "4a", 0, 0, 0], ["Rh", "4c", 0.25, 0.25, 0.25], ["Rh", "16e", 0.6245, 0.6245, 0.6245], ["Te", "16e", 0.3833, 0.3833, 0.3833], ["Te", "16e", 0.8644, 0.8644, 0.8644]]}}, "notes_on_the_results": {"notes": ["Through its 4 Te, Pt shares corners with 12 Rh. Through its 4 Te, Rh1 shares corners with 12 Rh (Rh–Te–Rh 123°). Through its 6 Te, Rh2 shares edges with 6 Rh, and corners with 3 Pt and 3 Rh (Rh–Te–Rh 123°).", "The relaxed crystal is itself among the listed phases, one from Alexandria.", "No lower state came from starting with parallel or opposed spins."]}, "run_times": {"relaxation_and_ground_state": ["The learned potential PET-MAD, first guess at the structure, which DFT may not use (14 atoms): 17 s on 4 vCPUs (AMD EPYC).", "Our DFT code, r²SCAN single point, 7 runs (14 atoms): from 12 s (5×5×5 k-mesh, light settings) to 30 s (5×5×5 k-mesh, spin-polarised, light settings) on 4 vCPUs (AMD EPYC), summing to 2.5 min.", "Our DFT code, r²SCAN single point, 2 runs (28 atoms, 64 k-points, spin-polarised, light settings): 25 to 36 s each on 16 vCPUs (AMD EPYC).", "Our DFT code, r²SCAN relaxation (14 atoms, 5×5×5 k-mesh, 4 steps): 10 s on 16 vCPUs (AMD EPYC).", "Our DFT code, r²SCAN single point with band energies (14 atoms, 5×5×5 k-mesh, bands at 47 k-points): 11 s on 16 vCPUs (AMD EPYC).", "Our DFT code, r²SCAN single point with density of states (14 atoms, 4×4×4 k-mesh, 8×8×8 k-mesh for the density of states): 26 s on 4 vCPUs (AMD EPYC).", "Our DFT code, r²SCAN+SOC single point with density of states (14 atoms, 4×4×4 k-mesh, 8×8×8 k-mesh for the density of states): 30 s on 16 vCPUs (AMD EPYC).", "Together these used 43 vCPU-minutes."]}}